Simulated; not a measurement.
{"formula": "Fr2Np2O7", "space_group": "C2/m", "property": "band gap", "method": {"name": "HSE06, without phonons or spin–orbit coupling", "program": "dft", "known_error": "We have no test on such magnets, and in our tests on four magnetic dioxides of actinides HSE06 missed the measured gap by 0.3 eV on average."}, "notes": ["Spin–orbit coupling, which is left out, splits a partly filled f shell, and may change this gap markedly.", "Coordinates of k are in the reciprocal axes of the conventional cell.", "The remaining notes are on the crystal's structure and ground state.", "Nearly all the compounds of Fr from which the hull is built are copies of like elements' compounds, so a missing competing phase is likelier than usual.", "A partly filled 5f shell has several states in r²SCAN, and a calculation can end in one that is up to 0.1 eV per atom above the lowest, with another gap and another ranking of the magnetic orders.", "The ground state's moments on neptunium are the spins alone, without the orbital moments that spin–orbit coupling brings. The real moments on neptunium, and their order, may be quite different, or they may vanish.", "r²SCAN puts the filled 5f levels of neptunium too high and the empty ones too low, so the real gap may be much wider than r²SCAN's, as it was by 1.5 to 2 eV in our tests of three dioxides.", "r²SCAN can choose the wrong magnetic order, or give one to a crystal that really has none."], "structure": {"cell": {"a": 14.321, "b": 4.392, "c": 7.679, "beta": 113.65}, "sites": [["Fr", "4i", 0.4, 0, 0.6019], ["Np", "4i", 0.1491, 0, 0.9909], ["O", "2a", 0, 0, 0], ["O", "4i", 0.093, 0, 0.7313], ["O", "4i", 0.2041, 0, 0.2504], ["O", "4i", 0.3103, 0, 0.0026]], "relaxed_in": "r²SCAN", "starting_structure": "a guess, made by putting other elements into another crystal's structure, with its cell estimated from like compounds, by learned potentials and a fit to DFT's volumes"}, "values": {"band_gap_eV": 3.14, "gap_type": "direct", "valence_top_at": "zone-boundary point k = (0, 0, 0.5)", "conduction_bottom_at": "zone-boundary point k = (0, 0, 0.5)", "least_direct_gap_eV": 3.14, "band_gap_with_spin_orbit_eV": null, "sizes_of_the_largest_moments_within_atomic_spheres_μB": {"Np": 0.85}}, "ground_state": {"method": "r²SCAN", "program": "dft", "energy_above_hull_meV_per_atom": 0, "band_gap_eV": 1.07, "band_gap_with_spin_orbit_eV": 0.67, "magnetic_order": "antiferromagnetic"}, "notes_on_the_results": {"notes": ["HSE06 with spin–orbit coupling isn't set up here for magnets. The change that the coupling makes in r²SCAN would leave a gap of 2.74 eV, but what it does to this partly filled shell there needn't hold in HSE06."]}, "run_times": {"this_property": ["HSE06 single point with band energies, 2 runs (11 atoms, 36 k-points, bands at 4 k-points, spin-polarised): 5.6 to 6.3 min each on 16 vCPUs (Intel Xeon).", "PBEsol+U single point, 2 runs (11 atoms, 16 k-points, spin-polarised): 16 to 27 s each on 4 vCPUs (Intel Xeon).", "PBEsol+U search for the lowest filling of the orbitals (11 atoms, 16 k-points, spin-polarised, light settings): 43 s on 4 vCPUs (Intel Xeon).", "Together these used 3.3 vCPU-hours."]}}